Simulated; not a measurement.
{"formula": "SrCa2P2", "space_group": "P-3m1", "property": "point defect", "of": {"defect": "La on Sr's site"}, "method": {"name": "r²SCAN+rVV10 supercell at one k-point, searched from several starting structures in PBEsol, corrected for its size, and set against HSE06's band edges", "program": "VASP 6.6.1, with our DFT code for the band edges and the permittivity, and pydefect 0.10.1 for the correction"}, "notes": ["Charges from +1 to −1 were calculated, in a supercell of 50 atoms whose images lie 11.0 Å apart. There, at one mean-value k-point, away from Γ, VASP relaxed eleven defect structures with PBEsol, and then, with r²SCAN+rVV10, the best at each charge that the defect held. A relaxation stops, often at its first step in the second functional, once it is predicted to gain under 4 meV more in the first or 8 meV in the second, and that gain is counted. One that runs out of steps may have up to 50 meV left. The size correction (after Kumagai and Oba) uses a static permittivity of 12.0 to 14.9 by axis.", "The remaining notes are on the crystal's structure and ground state.", "The gap in r²SCAN+rVV10 is typically 20 to 30% too narrow, by our tests."], "caution": "Some of these results are doubtful; see the notes after them.", "values": {"host_band_gap_eV": 2.32, "stable_charges": [1, 0], "transition_levels": [{"charges": "+1/0", "above_valence_band_eV": 2.19, "below_conduction_band_eV": 0.13, "kind": "probably a shallow donor"}], "formation_energy_with_fermi_level_at_valence_band_top_eV": {"+1": -1.38, "0": 0.82}, "formation_energy_with_fermi_level_in_mid_gap_eV": -0.22, "growth_for_these_energies": {"favours_the_defect": "most", "chemical_potentials_from_elements_at_0_K_eV": {"La": -0.31, "Sr": 0.0}, "in_equilibrium_with": ["elemental Sr", "solid Ca₅P₃ (structure by analogy)", "solid LaP from the Materials Project"]}, "unpaired_electrons": {"+1": 0, "0": 1}}, "structure": {"cell": {"a": 4.689, "c": 7.435}, "sites": [["Sr", "1a", 0, 0, 0], ["Ca", "2d", "1/3", "2/3", 0.3532], ["P", "2d", "1/3", "2/3", 0.7555]], "relaxed_in": "r²SCAN+rVV10", "starting_structure": "a calculated one from the Alexandria database"}, "ground_state": {"method": "r²SCAN+rVV10", "program": "our DFT code", "energy_above_hull_meV_per_atom": 0, "magnetic_order": "none"}, "notes_on_the_results": {"notes": ["Aligned by the mean electrostatic potential, HSE06's valence-band top lies 0.24 eV below r²SCAN+rVV10's, and its conduction-band bottom 0.15 eV above r²SCAN+rVV10's, whose gap is 1.93 eV with the supercell's settings. Unless it is said below, a deep level stays put while those edges move, so its depth changes by that edge's shift.", "At a charge of 0 the electron has a wide orbital made of the band's own states, so that electron's energy is counted from the conduction-band bottom, and moves with it from r²SCAN to HSE06.", "At a charge of +1, it has 6 P at 3.16 Å and 6 Ca at 3.79 to 3.82 Å, where Sr had 6 P at 3.26 Å and 6 Ca at 3.77 Å. At a charge of 0, with one unpaired electron, it has 6 P at 3.17 to 3.19 Å and 6 Ca at 3.79 to 3.82 Å, where Sr had 6 P at 3.26 Å and 6 Ca at 3.77 Å.", "Where La has a partly filled d or f shell, its levels are less sure, since r²SCAN misplaces such a shell. At a charge of −1 the extra electrons spread widely from each of the search's usual starting structures that settled in PBEsol, whose conduction band lies too low. So four distorted starting structures were relaxed again at a k-point where that band lies 0.22 eV higher. None gave a settled structure with those electrons localised in the gap. A DX centre isn't ruled out.", "With the Fermi level at the valence-band top, the formation energy is 3.26 eV at a charge of −1. By these runs that charge is never stable, and in a larger cell the defect may not keep it.", "With the Fermi level less than 1.38 eV above the valence-band top its energy is below zero, so it would form until it had pushed the Fermi level back.", "The level (+1/0) is probably shallow, since nearly all of its depth is the correction for the cell's size. Only the nearest neighbours are listed, so longer bonds may be left out."], "on_the_method": {"known_error": "Twenty donors' levels were 0.15 eV from measured ones on average, but the seven deeper than 0.1 eV were 0.4 off and the worst 1.4; formation energies were 0.5 eV off for Schottky and Frenkel pairs, nearly all in halides, and a like calculation of neutral oxygen vacancies was 0.8 eV off."}}, "run_times": {"this_property": ["Our DFT code, r²SCAN single point, 2 runs (5 atoms): 5 s (75 k-points) and 7 s (320 k-points) on 4 vCPUs (AMD EPYC).", "Our DFT code, r²SCAN single point with band energies, 2 runs (5 atoms, 75 k-points): 5 s (bands at 21 k-points) and 9 s (bands at 68 k-points) on 4 vCPUs (AMD EPYC).", "Our DFT code, HSE06 single point with band energies (5 atoms, 75 k-points, bands at 4 k-points): 29 s on 16 vCPUs (AMD EPYC).", "Our DFT code, r²SCAN single point with band energies (5 atoms, 144 k-points, bands at 4 k-points): 7 s on 4 vCPUs (AMD EPYC).", "Our DFT code, r²SCAN DFPT Γ-point phonons, permittivity and Born charges with their ground state (5 atoms, 144 k-points, further k-points of its own for the field's response): 12 s on 16 vCPUs (AMD EPYC).", "pydefect, finite-size charge corrections, 11 runs: 2 to 3 s each on 4 vCPUs (AMD EPYC), summing to 23 s.", "Its runs, timed or not, include those on the perfect crystal, and any on an element, but not those behind its hull of competing phases."]}}